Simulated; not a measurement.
{"material": "amorphous SiO₂/largely crystalline HfO₂ with an oxide layer of 50% B and 50% Zr", "family": "dipole layers between amorphous silica and largely crystalline hafnia", "design": {"dopant": "B", "codopant": "Zr", "share": 50}, "added_cations_1e14_per_cm2": {"B": 3.63, "Zr": 3.63}, "method": "Learned potentials made this structure. NEP89 quenched the two films, and PET-MAD relaxed them, and then, with every mass set to 25 u, melted the middle of the stack at 5000 K, held it at 3200 K for 4.5 ps, cooled it to 1400 K in 9 ps and then to 100 K, and relaxed it. r²SCAN at 500 eV (PAW, Γ point, dipole correction) then relaxed it for up to 12 steps, towards 0.12 eV/Å. Atoms tagged 0 stayed where the potentials put them, and those tagged 2 moved as one body. The undoped stacks' and crystalline oxides' values were calculated beforehand in the DFT code, with the same PAW files. A threshold shift is the vacuum step of a blank, which is the same stack with a layer of HfO₂, less this stack's.", "check_against_measurements": "This method missed its check: for six elements, differences between mean shifts were 0.32 V off, where 0.25 was allowed and predicting no change gives 0.44. That supports a large change's direction, and not its size. The other quantities are unchecked. No measured shift was compared for B. No measured shift was compared for Zr.", "limits": "There is no silicon channel, gate metal or fixed charge, and the layer was put at the interface by hand. The potentials have no explicit long-range electrostatics. PET-MAD's energies favour large dipoles more than r²SCAN's do, so it probably exaggerates differences between layers. The slab's free faces can set its gap. The melt's height is fixed by an assumed volume for each oxide, which the added thickness mostly repeats.", "note": "This is one small glass. Its step scatters from glass to glass by 0.6 to 1.2 V, depending on the layer, so only the mean of many is a prediction. A state's shares are as the DFT code divides it among the atoms, and another division would give other shares.", "zero_of_the_shifts": "The blank only adds HfO₂ to HfO₂, which should shift nothing, yet its vacuum step lies 0.26 ± 0.05 V from that of the stack with no layer, for an unknown cause. So the zero of these shifts is unsure by about that much, and those from the blank were mostly more negative than the measured ones. This layer's mean shift is negative from the blank and positive from the stack with no layer, so the calculation doesn't show which way it moves a threshold.", "threshold_shift_of_all_cells_V": {"mean": -0.126, "standard_error": 0.064, "cells": 127, "mean_from_the_stack_with_no_layer": 0.138}, "r2SCAN": {"vacuum_step_hafnia_less_silica_eV": -1.541, "slab_gap_eV": 4.173, "highest_filled_state_shares": {"O": 0.95, "Si": 0.0, "Hf": 0.05, "Zr": 0.0, "B": 0.0}, "lowest_empty_state_shares": {"O": 0.38, "Si": 0.0, "Hf": 0.48, "Zr": 0.14, "B": 0.01}, "threshold_shift_V": 0.625, "largest_force_left_eV_per_angstrom": 0.068, "dopants": {"B": {"effective_coordination_number": 2.97, "oxygen_bond_angstrom": 1.365, "share_of_its_oxygens_on_Si": 0.27, "share_of_its_oxygens_on_Hf": 0.36}, "Zr": {"effective_coordination_number": 4.73, "oxygen_bond_angstrom": 2.056, "share_of_its_oxygens_on_Si": 0.22, "share_of_its_oxygens_on_Hf": 0.56}}, "Si_O_Si_bridges": 43, "oxygens_on_one_Si": 10, "O_O_bonds": 0}, "structure_from_the_learned_potentials": {"cell_angstrom": [10.5, 10.5, 30.0], "elements": "O O O O O O O O O O Si O O Si O Si O Si Si Si O O Si O Si Si O O O O O O O O O Si Si Si Si O O O O Si Si Si Si O O O O O O Si O Si Si Si O Si Si O O O Si O O O O O O O O O Hf O O Hf O O O O Hf Hf O Hf Hf O O O O O O O Hf Hf Hf O O O Hf O O O O Hf O O O O O Hf Hf O O O O Hf O O O Hf Hf O O Hf Hf O O O Hf O Hf O O Hf Hf O Hf O Hf O O O O O O O Zr Zr Zr O O O B B O O Zr O O O B B O O", "tags": "1111110101100110011011001100011111101000000011001010110101000101010000002122121222221111211211111221122111122212122222112121221122222111112122111111111111111111111111", "positions_angstrom": [[1.04, 6.91, 13.514], [6.151, 6.184, 12.632], [9.428, 8.334, 13.141], [1.226, 0.468, 10.438], [9.804, 5.917, 11.764], [2.44, 4.561, 16.829], [4.453, 9.65, 7.251], [9.221, 9.915, 11.118], [8.537, 1.467, 6.802], [7.896, 7.184, 10.826], [4.583, 5.734, 12.448], [7.376, 3.233, 5.489], [0.946, 4.693, 7.491], [0.989, 4.135, 17.439], [5.977, 0.23, 11.191], [6.876, 3.673, 9.413], [5.668, 2.308, 7.014], [6.39, 10.341, 12.736], [1.088, 2.084, 10.738], [7.638, 4.477, 6.53], [7.651, 4.63, 10.475], [6.971, 2.122, 9.845], [7.037, 1.801, 6.274], [3.736, 7.984, 9.31], [0.18, 1.888, 12.907], [10.319, 10.254, 10.002], [4.227, 7.091, 6.903], [0.634, 2.072, 7.082], [2.06, 8.692, 7.384], [0.059, 0.258, 13.172], [4.424, 4.205, 12.933], [4.149, 5.803, 10.882], [6.844, 8.765, 12.851], [10.061, 2.281, 11.393], [2.528, 6.584, 15.662], [10.15, 5.696, 7.515], [6.696, 7.522, 11.862], [1.544, 3.213, 7.82], [5.978, 0.838, 9.661], [6.539, 0.26, 5.897], [0.088, 8.867, 9.217], [5.784, 6.479, 8.88], [7.687, 3.846, 8.028], [4.573, 2.698, 8.14], [2.448, 7.366, 14.149], [4.756, 7.003, 9.995], [0.469, 8.68, 7.634], [9.09, 5.178, 6.389], [5.474, 8.036, 10.966], [5.279, 3.87, 9.055], [2.69, 8.93, 14.37], [10.352, 9.984, 6.859], [1.711, 2.272, 12.294], [9.258, 9.895, 12.738], [9.738, 0.863, 8.989], [9.955, 6.786, 13.171], [5.798, 6.813, 7.272], [8.768, 5.843, 10.484], [4.536, 1.378, 9.096], [9.944, 0.983, 7.389], [3.575, 8.362, 7.721], [5.612, 8.752, 15.659], [6.461, 5.6, 6.443], [1.242, 2.671, 18.111], [6.073, 9.755, 7.114], [2.672, 4.524, 14.468], [9.519, 5.755, 9.008], [6.605, 8.215, 6.962], [3.15, 3.108, 7.479], [6.627, 10.364, 8.53], [1.504, 2.949, 9.408], [10.481, 7.232, 7.117], [4.684, 1.282, 22.694], [9.921, 7.952, 20.769], [1.182, 8.004, 24.083], [1.179, 9.258, 22.5], [8.473, 5.004, 18.781], [6.431, 5.419, 22.983], [3.67, 1.129, 16.552], [1.184, 6.532, 22.695], [6.43, 4.044, 24.453], [8.178, 9.26, 22.5], [9.932, 5.421, 22.983], [4.684, 2.752, 24.085], [4.607, 3.32, 15.109], [1.283, 3.912, 20.446], [10.127, 1.203, 18.886], [9.973, 5.169, 20.886], [8.181, 6.535, 22.693], [7.68, 3.399, 15.512], [2.85, 10.066, 20.903], [1.185, 4.006, 22.503], [6.476, 4.749, 20.568], [5.328, 7.259, 17.497], [6.491, 5.999, 18.741], [0.976, 9.24, 20.323], [3.031, 1.48, 18.36], [2.934, 1.604, 24.511], [2.931, 4.045, 24.461], [10.19, 2.675, 20.318], [8.407, 3.774, 20.365], [9.927, 1.606, 24.51], [2.934, 6.856, 24.511], [2.924, 2.716, 20.111], [7.334, 7.264, 16.356], [8.624, 1.532, 15.422], [7.912, 2.078, 19.394], [6.431, 9.296, 24.458], [8.182, 1.287, 22.684], [4.682, 6.534, 22.691], [7.238, 9.66, 18.366], [9.929, 0.17, 22.984], [4.467, 4.068, 20.297], [6.43, 6.853, 24.51], [9.932, 6.855, 24.509], [4.688, 9.259, 22.498], [4.679, 4.007, 22.502], [2.931, 0.17, 22.983], [7.811, 7.383, 19.483], [6.72, 0.018, 20.764], [1.181, 1.282, 22.7], [6.376, 0.872, 18.874], [4.683, 8.004, 24.083], [9.888, 0.069, 20.841], [2.932, 9.297, 24.452], [8.182, 2.754, 24.079], [5.891, 3.084, 16.535], [1.463, 0.291, 18.913], [8.182, 4.012, 22.497], [6.436, 1.603, 24.508], [8.181, 8.004, 24.084], [9.93, 4.047, 24.454], [6.434, 0.167, 22.982], [2.864, 5.152, 20.923], [3.259, 8.971, 17.071], [9.932, 6.594, 19.258], [8.25, 9.215, 20.314], [10.264, 4.358, 16.471], [1.182, 2.755, 24.087], [4.41, 0.221, 19.289], [2.933, 5.417, 22.988], [9.927, 9.297, 24.455], [1.383, 7.651, 19.122], [6.563, 4.886, 17.105], [9.64, 6.992, 17.273], [6.73, 1.306, 16.801], [9.704, 9.561, 18.683], [4.068, 8.39, 19.749], [3.284, 7.459, 18.168], [8.616, 8.811, 17.048], [8.544, 5.32, 16.088], [7.941, 0.381, 13.204], [9.125, 6.025, 14.349], [3.68, 6.77, 13.292], [2.534, 5.21, 15.627], [3.896, 3.942, 14.162], [8.861, 9.999, 15.586], [5.264, 0.23, 13.807], [4.073, 9.984, 15.365], [5.065, 2.691, 18.563], [0.875, 5.069, 18.785], [9.975, 2.467, 14.214], [6.035, 7.765, 16.443], [3.861, 9.682, 20.056], [4.508, 5.551, 19.014], [9.54, 1.616, 17.106]]}, "structure_after_r2SCAN": {"cell_angstrom": [10.5, 10.5, 30.0], "elements": "O O O O O O O O O O Si O O Si O Si O Si Si Si O O Si O Si Si O O O O O O O O O Si Si Si Si O O O O Si Si Si Si O O O O O O Si O Si Si Si O Si Si O O O Si O O O O O O O O O Hf O O Hf O O O O Hf Hf O Hf Hf O O O O O O O Hf Hf Hf O O O Hf O O O O Hf O O O O O Hf Hf O O O O Hf O O O Hf Hf O O Hf Hf O O O Hf O Hf O O Hf Hf O Hf O Hf O O O O O O O Zr Zr Zr O O O B B O O Zr O O O B B O O", "tags": "1111110101100110011011001100011111101000000011001010110101000101010000002122121222221111211211111221122111122212122222112121221122222111112122111111111111111111111111", "positions_angstrom": [[1.251, 6.869, 13.363], [6.326, 6.205, 12.553], [9.601, 8.276, 13.104], [1.284, 0.439, 10.361], [9.869, 5.884, 11.718], [2.807, 4.435, 16.715], [4.453, 9.65, 7.251], [9.297, 9.923, 11.144], [8.537, 1.467, 6.802], [7.989, 7.212, 10.738], [4.778, 5.695, 12.402], [7.376, 3.233, 5.489], [0.946, 4.693, 7.491], [1.365, 3.989, 17.328], [6.057, 0.237, 11.188], [6.876, 3.673, 9.413], [5.668, 2.308, 7.014], [6.551, 10.357, 12.703], [1.183, 2.04, 10.711], [7.638, 4.477, 6.53], [7.664, 4.626, 10.477], [6.972, 2.123, 9.832], [7.037, 1.801, 6.274], [3.736, 7.984, 9.31], [0.389, 1.833, 12.896], [10.348, 10.257, 9.987], [4.227, 7.091, 6.903], [0.634, 2.072, 7.082], [2.06, 8.692, 7.384], [0.213, 0.207, 13.156], [4.719, 4.147, 12.843], [4.232, 5.806, 10.881], [7.036, 8.79, 12.759], [10.195, 2.252, 11.431], [2.684, 6.453, 15.558], [10.15, 5.696, 7.515], [6.808, 7.556, 11.777], [1.544, 3.213, 7.82], [5.978, 0.838, 9.661], [6.539, 0.26, 5.897], [0.088, 8.867, 9.217], [5.784, 6.479, 8.88], [7.687, 3.846, 8.028], [4.573, 2.698, 8.14], [2.63, 7.292, 14.085], [4.78, 7.029, 9.994], [0.469, 8.68, 7.634], [9.09, 5.178, 6.389], [5.537, 8.061, 10.944], [5.279, 3.87, 9.055], [2.881, 8.847, 14.356], [10.352, 9.984, 6.859], [1.894, 2.179, 12.224], [9.394, 9.849, 12.758], [9.738, 0.863, 8.989], [10.147, 6.739, 13.102], [5.798, 6.813, 7.272], [8.798, 5.824, 10.469], [4.536, 1.378, 9.096], [9.944, 0.983, 7.389], [3.575, 8.362, 7.721], [5.942, 8.663, 15.571], [6.461, 5.6, 6.443], [1.621, 2.523, 17.994], [6.073, 9.755, 7.114], [2.947, 4.399, 14.353], [9.519, 5.755, 9.008], [6.605, 8.215, 6.962], [3.15, 3.108, 7.479], [6.627, 10.364, 8.53], [1.504, 2.949, 9.408], [10.481, 7.232, 7.117], [5.083, 1.111, 22.558], [10.309, 7.816, 20.645], [1.581, 7.832, 23.948], [1.578, 9.086, 22.364], [8.848, 4.875, 18.619], [6.83, 5.248, 22.847], [4.034, 1.029, 16.473], [1.583, 6.361, 22.56], [6.829, 3.873, 24.318], [8.577, 9.088, 22.365], [10.33, 5.249, 22.847], [5.082, 2.58, 23.949], [4.922, 3.25, 15.011], [1.675, 3.763, 20.32], [10.51, 1.066, 18.771], [10.354, 5.029, 20.749], [8.58, 6.364, 22.557], [7.995, 3.292, 15.421], [3.248, 9.938, 20.768], [1.584, 3.835, 22.368], [6.867, 4.621, 20.435], [5.662, 7.15, 17.396], [6.858, 5.905, 18.615], [1.365, 9.092, 20.199], [3.406, 1.319, 18.29], [3.332, 1.433, 24.375], [3.33, 3.874, 24.326], [10.568, 2.548, 20.182], [8.79, 3.648, 20.217], [10.326, 1.434, 24.375], [3.332, 6.684, 24.375], [3.312, 2.572, 19.998], [7.674, 7.171, 16.307], [8.912, 1.415, 15.349], [8.285, 1.944, 19.285], [6.83, 9.124, 24.323], [8.581, 1.116, 22.549], [5.081, 6.363, 22.556], [7.644, 9.542, 18.229], [10.328, -0.002, 22.848], [4.863, 3.928, 20.164], [6.829, 6.682, 24.374], [10.33, 6.684, 24.373], [5.086, 9.087, 22.362], [5.078, 3.836, 22.366], [3.33, -0.002, 22.847], [8.193, 7.252, 19.38], [7.107, -0.126, 20.635], [1.58, 1.111, 22.564], [6.761, 0.732, 18.747], [5.082, 7.832, 23.947], [10.285, -0.075, 20.713], [3.331, 9.125, 24.316], [8.58, 2.582, 23.944], [6.215, 2.976, 16.422], [1.838, 0.145, 18.806], [8.58, 3.84, 22.362], [6.835, 1.431, 24.372], [8.58, 7.833, 23.948], [10.329, 3.876, 24.319], [6.833, -0.004, 22.847], [3.25, 5.001, 20.788], [3.581, 8.821, 17.026], [10.32, 6.459, 19.137], [8.643, 9.075, 20.188], [10.631, 4.233, 16.38], [1.58, 2.584, 23.952], [4.814, 0.035, 19.15], [3.331, 5.246, 22.852], [10.325, 9.125, 24.32], [1.753, 7.501, 19.013], [6.893, 4.768, 17.008], [10.011, 6.869, 17.165], [7.074, 1.196, 16.678], [10.1, 9.423, 18.557], [4.434, 8.214, 19.658], [3.637, 7.276, 18.088], [9.019, 8.692, 16.913], [8.891, 5.179, 16.043], [8.097, 0.381, 13.224], [9.417, 5.95, 14.321], [3.907, 6.706, 13.298], [2.797, 5.087, 15.507], [4.192, 3.851, 14.065], [9.198, 9.874, 15.437], [5.432, 0.196, 13.792], [4.331, 9.848, 15.332], [5.444, 2.552, 18.467], [1.256, 4.925, 18.667], [10.282, 2.433, 14.23], [6.374, 7.685, 16.36], [4.259, 9.517, 19.938], [4.88, 5.418, 18.897], [9.878, 1.47, 17.009]]}, "run_times": ["melt and quench of 2 cells with the learned potential PET-MAD, 64 runs (166 atoms): 2,030 to 6,661 s each on 4 vCPUs (AMD EPYC, Intel Xeon).", "r²SCAN relaxation, 127 runs (166 atoms): 93 to 760 s each on 16 vCPUs (AMD EPYC, Intel Xeon).", "HSE06 single point, 4 runs (166 atoms): 392 to 608 s each on 16 vCPUs (AMD EPYC)."]}